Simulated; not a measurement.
{"formula": "La5Y3As8", "space_group": "R-3m", "property": "orbital make-up of the electronic states", "method": {"name": "r²SCAN+rVV10, with Löwdin's projections of the states", "program": "our DFT code", "known_error": "In our tests on 61 crystals, our DFT code and VASP agreed within 0.05 eV on a centre and 1 point on a share nine times in ten, but another choice of orbitals often changes a share by 10 to 60% of itself, and typically moves a centre by 0.1 eV, or by 0.3 for an early metal's d and 0.7 for a metal's p."}, "notes": ["Our DFT code projects the states on free atoms' orbitals, made orthogonal by Löwdin's method, and our own script averages over energy, so counts and shares are approximate.", "A shell's centre is the mean energy of the middle 80% of its filled states, over all its element's atoms, and its marks are the means around their 10% and 90% points. Its count includes its share of the bonds, so a formally empty shell has one too.", "Energies are from the Fermi level, and states are counted down to −12 eV, or −17 for La 5d, Y 4d, As 4s and As 4p. A shell may have gaps between its marks, so its centre is a mean and needn't be a level. Weight in a distant band can pull a mark far out, and the centre too.", "Densities of states are of both spins, and are converged to about 5%, except beside narrow peaks and in dips. Those at the Fermi level are averaged over about 0.1 eV, so beside a steep edge they take in its tail.", "The rest of the states lies in shells that aren't named, such as most elements' outer s, or in no orbital, as between the atoms. Most metals' empty p shells aren't projected on, so their neighbours' counts and shares take in part of that weight.", "The d shells of La and Y are wide enough to take in part of the neighbours' states, so their weight in the filled states and at the Fermi level can be too high.", "The f shell of La is empty in the free atom, so its count is mixed in from other states, and its weight in the filled states and at the Fermi level depends much on the projection."], "caution": "The crystal's structure or ground state is in some doubt; see the notes after the results.", "values": {"filled_shells": {"La 5d": {"electrons_per_atom": 1.9, "centre_eV": null, "lower_mark_eV": null, "upper_mark_eV": -1.0}, "La 4f": {"electrons_per_atom": 0.2, "centre_eV": -1.31, "lower_mark_eV": -4.4, "upper_mark_eV": -0.5}, "Y 4d": {"electrons_per_atom": 1.8, "centre_eV": null, "lower_mark_eV": null, "upper_mark_eV": -1.0}, "As 4s": {"electrons_per_atom": 1.5, "centre_eV": -9.8, "lower_mark_eV": -10.4, "upper_mark_eV": -9.4}, "As 4p": {"electrons_per_atom": 4.0, "centre_eV": -1.82, "lower_mark_eV": -3.1, "upper_mark_eV": -0.9}}, "states_at_the_fermi_level_per_eV_per_atom": 0.05, "mean_states_per_eV_per_atom_in_ranges_from_the_fermi_level": {"−1.5 to 0 eV": 0.69, "−0.3 to 0 eV": 0.067, "0 to 0.3 eV": 0.05, "0 to 1.5 eV": 0.2}, "shares_at_the_fermi_level_percent": {"As 4p": 51, "La 5d": 26, "Y 4d": 13, "La 4f": 9, "the rest": 2}, "states_at_the_fermi_level_per_eV_per_atom_of_its_element": {"La 5d": 0.041, "La 4f": 0.014, "Y 4d": 0.034, "As 4s": 0.0, "As 4p": 0.051}}, "structure": {"cell": {"a": 8.542, "c": 20.905}, "sites": [["La", "3a", 0, 0, 0], ["La", "3b", 0, 0, 0.5], ["La", "9d", 0.5, 0, 0.5], ["Y", "9e", 0.5, 0, 0], ["As", "6c", 0, 0, 0.2543], ["As", "18h", 0.1636, 0.8364, 0.5864]], "relaxed_in": "r²SCAN+rVV10", "starting_structure": "a calculated one from the Alexandria database"}, "ground_state": {"method": "r²SCAN+rVV10", "program": "our DFT code", "energy_above_hull_meV_per_atom": 18, "magnetic_order": "none"}, "notes_on_the_results": {"notes": ["Part of La 5d lies far down, among the s bands, which pull its lower mark down to −8.9 eV, and can pull its centre too, which comes out at −2.49 eV, so neither is given as a value.", "Part of Y 4d lies far down, among the s bands, which pull its lower mark down to −8.6 eV, and can pull its centre too, which comes out at −2.35 eV, so neither is given as a value.", "Within 1.5 eV of the Fermi level the density of states, per eV and atom and averaged over about 0.1 eV, is highest (1.82) at the lower end of that range. Within 1.5 eV of the Fermi level it is lowest (0.034) at +0.05 eV.", "The remaining notes are on the crystal's structure and ground state.", "The ground state's bands, in r²SCAN+rVV10, touch or overlap only slightly, and that functional can close a real gap."]}, "run_times": {"this_property": ["Our DFT code, r²SCAN+rVV10 single point with density of states (16 atoms, 5×5×5 k-mesh, 10×10×10 k-mesh for the density of states): 51 s on 16 vCPUs (AMD EPYC)."]}}